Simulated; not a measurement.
{"formula": "YNiSi3", "space_group": "Cmmm", "property": "orbital make-up of the electronic states", "method": {"name": "r²SCAN, with Löwdin's projections of the states", "program": "our DFT code", "known_error": "In our tests on 61 crystals, our DFT code and VASP agreed within 0.05 eV on a centre and 1 point on a share nine times in ten, but another choice of orbitals often changes a share by 10 to 60% of itself, and typically moves a centre by 0.1 eV, or by 0.3 for an early metal's d and 0.7 for a metal's p."}, "notes": ["Our DFT code projects the states on free atoms' orbitals, made orthogonal by Löwdin's method, and our own script averages over energy, so counts and shares are approximate.", "A shell's centre is the mean energy of the middle 80% of its filled states, over all its element's atoms, and its marks are the means around their 10% and 90% points. Its count includes its share of the bonds, so a formally empty shell has one too.", "Energies are from the Fermi level, and states are counted down to −12 eV, or −17 for Y 4d and Si 3p. A shell may have gaps between its marks, so its centre is a mean and needn't be a level. Weight in a distant band can pull a mark far out, and the centre too.", "Densities of states are of both spins, and are converged to about 5%, except beside narrow peaks and in dips. Those at the Fermi level are averaged over about 0.1 eV, so beside a steep edge they take in its tail.", "The rest of the states lies in shells that aren't named, such as most elements' outer s, or in no orbital, as between the atoms. Most metals' empty p shells aren't projected on, so their neighbours' counts and shares take in part of that weight.", "The d shell of Y is wide enough to take in part of the neighbours' states, so its weight in the filled states and at the Fermi level can be too high."], "structure": {"cell": {"a": 3.928, "b": 20.924, "c": 3.954}, "sites": [["Y", "4i", 0, 0.1689, 0], ["Ni", "4j", 0, 0.3903, 0.5], ["Si", "4i", 0, 0.4438, 0], ["Si", "4j", 0, 0.0562, 0.5], ["Si", "4j", 0, 0.2824, 0.5]], "relaxed_in": "r²SCAN", "starting_structure": "a calculated one from the Materials Project"}, "values": {"filled_shells": {"Y 4d": {"electrons_per_atom": 2.3, "centre_eV": -2.95, "lower_mark_eV": -8.2, "upper_mark_eV": -0.5}, "Ni 3d": {"electrons_per_atom": 8.9, "centre_eV": -2.87, "lower_mark_eV": -4.4, "upper_mark_eV": -1.4}, "Si 3p": {"electrons_per_atom": 2.9, "centre_eV": -3.86, "lower_mark_eV": -8.3, "upper_mark_eV": -1.2}}, "states_at_the_fermi_level_per_eV_per_atom": 0.24, "mean_states_per_eV_per_atom_in_ranges_from_the_fermi_level": {"−1.5 to 0 eV": 0.44, "−0.3 to 0 eV": 0.24, "0 to 0.3 eV": 0.2, "0 to 1.5 eV": 0.21}, "shares_at_the_fermi_level_percent": {"Y 4d": 36, "Si 3p": 35, "Ni 3d": 19, "the rest": 10}, "states_at_the_fermi_level_per_eV_per_atom_of_its_element": {"Y 4d": 0.44, "Ni 3d": 0.23, "Si 3p": 0.14}}, "ground_state": {"method": "r²SCAN", "program": "our DFT code", "energy_above_hull_meV_per_atom": 0, "magnetic_order": "none"}, "notes_on_the_results": {"notes": ["Within 1.5 eV of the Fermi level the density of states, per eV and atom and averaged over about 0.1 eV, is highest (0.65) at the lower end of that range. Within 1.5 eV of the Fermi level it is lowest (0.15) at +0.70 eV."]}, "run_times": {"this_property": ["Our DFT code, r²SCAN single point with density of states (10 atoms, 9×9×9 k-mesh, 17×17×17 k-mesh for the density of states): 26 s on 16 vCPUs (AMD EPYC)."]}}